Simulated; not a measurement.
{"formula": "GeSi7O16", "space_group": "P3_121", "property": "lattice thermal conductivity", "of": {"temperature_K": 600}, "method": {"name": "the phonons' Boltzmann equation with three-phonon, four-phonon and isotope scattering, and wave-like tunnelling between branches, on forces from r²SCAN", "program": "The DFT code, phono3py 4.13 and FourPhonon 1.3, with our own scripts for the force constants", "known_error": "In our test of r²SCAN near 300 K on 7 crystals with such strongly damped phonons, it was typically a factor of 1.4 from the measured value, and mostly too low."}, "notes": ["The conductivity is the ordered model's. Scattering by disorder is left out, so the disordered alloy's may be several times lower, above all where it mixes unlike masses.", "The conductivity is a mean over directions, for the perfect lattice as it is at 0 K, whether or not that survives to this temperature.", "The force constants were fitted to the forces in 48 randomly displaced supercells, with Born charges found by perturbation theory with r²SCAN.", "The strongest bonds set the cubic forces' share, which says little of a loosely held atom.", "The carriers' medians are weighted by the heat that each mode carries, and that of the free path needn't be the product of the other two. These medians follow whichever modes still carry the heat, so more scattering can raise them.", "Branches are counted from the lowest at each wavevector.", "The phonons' mesh has 75 wavevectors, and a listed mode's share of the heat is that of all its equivalent wavevectors together. The modes nearest Γ also stand for the longer waves that the mesh misses, so their shares, and those of the lowest frequencies, depend on the mesh. The four-phonon rates are sampled at random, so the lifetime and share of a mode that is scattered mostly that way can be far off.", "Tunnelling between branches is in the conductivity, and is left out of the shares of the heat and of the medians. Tunnelling isn't calculated again for any figure in grains, with one isotope or without four-phonon scattering.", "The grains' walls are taken to scatter every phonon.", "This cell is nearly made up of copies of a smaller one, whose branches it folds together, so tunnelling's share isn't settled. In our test, on structures that a learned potential relaxed and with its forces, practically pure MgO, Si and AlN in cells of 16 to 64 atoms got 11 to 25% less conductivity than in their own cells, and up to 22% of it counted as tunnelling, against under 1%.", "Wavevectors q are in the reciprocal axes of the conventional cell.", "The remaining notes are on the crystal's structure and ground state.", "The gap in r²SCAN is typically 20 to 30% too narrow, by our tests."], "caution": "Some of these results are doubtful; see the notes after them.", "values": {"conductivity_W_per_m_K": 2.4, "conductivity_by_axis_W_per_m_K": {"a": 2.0, "b": 2.0, "c": 3.1}, "isotopically_pure_conductivity_W_per_m_K": 2.4, "conductivity_in_100_nm_grains_W_per_m_K": 2.2, "lattice_thermal_diffusivity_mm2_per_s": 0.87, "isochoric_heat_capacity_MJ_per_m3_K": 2.73, "heat_carriers": {"median_free_path_nm": 11, "median_speed_km_per_s": 3.1, "median_lifetime_ps": 2.8, "percent_of_heat_capacity_that_carries_half_the_heat": 0.31}, "frequency_below_which_heat_is_carried_cm-1": {"50%": 53, "90%": 243}, "percent_of_heat_by_frequency_cm-1": {"0 to 50": 43, "50 to 100": 29, "100 to 150": 9, "150 to 200": 6, "200 to 250": 3, "250 to 300": 2, "300 to 350": 1, "350 to 400": 2, "over 400": 4}, "percent_of_heat_by_branch": {"1": 20, "2": 23, "3": 15, "4": 2, "5": 1, "6": 1, "7 to 216": 38}, "modes_that_carry_the_most_heat": [{"branch": 3, "at": "q = (1/5, 0, 0)", "equivalent_wavevectors": 6, "frequency_cm-1": 42, "speed_km_per_s": 5.6, "lifetime_ps": 8.5, "percent_of_heat": 13.9}, {"branch": 2, "at": "q = (1/5, 0, 0)", "equivalent_wavevectors": 6, "frequency_cm-1": 33, "speed_km_per_s": 5.1, "lifetime_ps": 7.7, "percent_of_heat": 10.5}, {"branch": 1, "at": "q = (1/5, 0, 0)", "equivalent_wavevectors": 6, "frequency_cm-1": 27, "speed_km_per_s": 3.1, "lifetime_ps": 13, "percent_of_heat": 6.8}, {"branch": 1, "at": "q = (1/5, 0, 1/3)", "equivalent_wavevectors": 6, "frequency_cm-1": 43, "speed_km_per_s": 4.3, "lifetime_ps": 4.3, "percent_of_heat": 4.8}, {"branch": 2, "at": "q = (0, 0, 1/3)", "equivalent_wavevectors": 2, "frequency_cm-1": 51, "speed_km_per_s": 5.5, "lifetime_ps": 5.2, "percent_of_heat": 4.4}, {"branch": 1, "at": "q = (0, 1/5, 1/3)", "equivalent_wavevectors": 6, "frequency_cm-1": 44, "speed_km_per_s": 3.2, "lifetime_ps": 5.8, "percent_of_heat": 3.5}, {"branch": 2, "at": "q = (0, 1/5, 1/3)", "equivalent_wavevectors": 6, "frequency_cm-1": 57, "speed_km_per_s": 4.0, "lifetime_ps": 3.5, "percent_of_heat": 3.4}, {"branch": 2, "at": "q = (1/5, 0, 1/3)", "equivalent_wavevectors": 6, "frequency_cm-1": 53, "speed_km_per_s": 4.2, "lifetime_ps": 2.6, "percent_of_heat": 2.8}], "heat_capacity_weighted_anharmonic_linewidth_percent_of_frequency": 4.3, "that_linewidth_without_four_phonon_scattering_percent": 2.4, "cubic_forces_at_classical_thermal_displacements_percent_of_harmonic": 18, "four_phonon_percent_of_heat_carrying_phonons_scattering": 45, "tunnelling_percent_of_conductivity": null}, "structure": {"cell": {"a": 9.863, "c": 10.869}, "sites": [["Ge", "3a", 0.2342, 0, "1/3"], ["Si", "3a", 0.7353, 0, "1/3"], ["Si", "3b", 0.236, 0, "5/6"], ["Si", "3b", 0.7286, 0, "5/6"], ["Si", "6c", 0.2319, 0.5015, 0.3364], ["Si", "6c", 0.2345, 0.501, 0.8372], ["O", "6c", 0.0569, 0.8515, 0.28], ["O", "6c", 0.0657, 0.3689, 0.7857], ["O", "6c", 0.0721, 0.3667, 0.2747], ["O", "6c", 0.0735, 0.8663, 0.7739], ["O", "6c", 0.1336, 0.7057, 0.6092], ["O", "6c", 0.1417, 0.7081, 0.1136], ["O", "6c", 0.2057, 0.6379, 0.3937], ["O", "6c", 0.2106, 0.6373, 0.8961]], "relaxed_in": "r²SCAN", "starting_structure": "an ordered model of a disordered alloy, made by putting other elements into a structure from the Materials Project or the Crystallography Open Database and relaxing it with the learned potential PET-OMat"}, "ground_state": {"method": "r²SCAN", "program": "dft", "energy_above_hull_meV_per_atom": 13, "magnetic_order": "none"}, "notes_on_the_results": {"notes": ["The conductivity would be 48% higher without four-phonon scattering, and unchanged in the relaxation-time approximation.", "Our own correction for the longest sound waves, which phono3py's mesh samples poorly, gives 9% of the conductivity.", "At 600 K its phonons are strongly damped. Heat then also shifts their frequencies, which is left out, and can change the value by a third or more.", "A separate calculation of its harmonic spectrum, by frozen waves, found no imaginary mode at its own wavevectors."]}, "run_times": {"this_property": ["Drawing of randomly displaced supercells: 11 s on 4 vCPUs (AMD EPYC).", "r²SCAN single point, 52 runs: from 18 s (216 atoms, 2 k-points) to 1.8 min (360 atoms, 4 k-points) on 16 vCPUs (AMD EPYC), summing to 34 min.", "r²SCAN DFPT permittivity and Born charges with their ground state (72 atoms, 18 k-points, 18-point k-mesh for the density and further k-points of its own for the field's response): 70 s on 16 vCPUs (AMD EPYC).", "phono3py and FourPhonon, phonon Boltzmann transport with three-phonon scattering and randomly sampled four-phonon processes, after a fit of force constants to given forces (72 atoms, 75 three-phonon q-points): 27 min on 16 vCPUs (Intel Xeon).", "Together these used 17 vCPU-hours."]}}